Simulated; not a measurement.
{"formula": "V2CoRhGe2", "space_group": "Pm", "property": "relaxed structure and formation energy", "method": {"name": "r²SCAN", "program": "dft", "known_error": "On alloys and other crystals with few anions or none in our tests, it missed measured formation enthalpies by 0.05 eV per atom and volumes by 1.5% on average. Its competing phases and elements may have used any of our builds. Put on one zero, their energies agreed within 0.13 meV per atom in nine of ten, but about one magnetic run in fifty ended in another state."}, "notes": ["A learned potential took the relaxation's first steps, and DFT finished it. No distortion of lower symmetry was looked for, except any that an order of spins or orbitals brings, so the crystal may be unstable against one.", "The hull is built from a list of measured and predicted phases of these elements, in the same method. Most of those were relaxed by a learned potential and then loosely by DFT, which in a few left the potential's cell as it was.", "In our tests the cohesive energies of 22 transition metals missed by 0.4 eV per atom on average, and a compound carries its elements' errors in proportion.", "A label such as V1 counts that element's sites, in the structure's order.", "Our list of phases has no other structure of this formula, so none was compared.", "r²SCAN puts the magnetic metals Cr, Fe and Co too low in energy beside many of their compounds, so one that has been made can seem unstable, most of all where that element is among its competing phases. In our tests, the formation energies of CoSb, Co₂P, Zr₂Co, HfCo₂, FeGe, FeSi and Cr₃Si lay about 0.1 to 0.2 eV per atom above measured ones, but those of Pt's alloys with Cr or Fe (CrPt₃, FePt, FePt₃ and Fe₃Pt) lay about as far below.", "In an intermetallic compound, boride, carbide or silicide of a transition metal, the gap in r²SCAN can be too wide as well as too narrow."], "caution": "Some of these results are doubtful; see the notes after them.", "structure": {"cell": {"a": 6.893, "b": 3.957, "c": 13.185, "beta": 99.64}, "sites": [["V", "1a", 0, 0, 0], ["V", "1a", 0.2397, 0, 0.7494], ["V", "1a", 0.4867, 0, 0.4854], ["V", "1a", 0.7526, 0, 0.2478], ["V", "1b", 0.2335, 0.5, 0.2458], ["V", "1b", 0.4777, 0.5, 0.9927], ["V", "1b", 0.7378, 0.5, 0.7443], ["V", "1b", 0.9878, 0.5, 0.4855], ["Co", "1a", 0.055, 0, 0.1846], ["Co", "1a", 0.2983, 0, 0.9332], ["Co", "1a", 0.8037, 0, 0.4268], ["Co", "1b", 0.2998, 0.5, 0.4257], ["Rh", "1a", 0.5494, 0, 0.6791], ["Rh", "1b", 0.0508, 0.5, 0.6807], ["Rh", "1b", 0.5537, 0.5, 0.1825], ["Rh", "1b", 0.8023, 0.5, 0.9341], ["Ge", "1a", 0.1169, 0, 0.3683], ["Ge", "1a", 0.3556, 0, 0.1178], ["Ge", "1a", 0.6028, 0, 0.8714], ["Ge", "1a", 0.8604, 0, 0.6076], ["Ge", "1b", 0.122, 0.5, 0.8728], ["Ge", "1b", 0.3583, 0.5, 0.6071], ["Ge", "1b", 0.6167, 0.5, 0.3727], ["Ge", "1b", 0.8774, 0.5, 0.1245]], "relaxed_in": "r²SCAN", "before_relaxation": {"source": "a calculated one from the Open Quantum Materials Database", "space_group": "Pm", "cell": {"a": 6.938, "b": 3.98, "c": 13.27, "beta": 99.61}, "sites": [["V", "1a", 0, 0, 0], ["V", "1a", 0.2405, 0, 0.7496], ["V", "1a", 0.4856, 0, 0.4856], ["V", "1a", 0.7511, 0, 0.2481], ["V", "1b", 0.232, 0.5, 0.246], ["V", "1b", 0.4784, 0.5, 0.9929], ["V", "1b", 0.7386, 0.5, 0.7444], ["V", "1b", 0.987, 0.5, 0.4857], ["Co", "1a", 0.0536, 0, 0.1848], ["Co", "1a", 0.2991, 0, 0.9333], ["Co", "1a", 0.8025, 0, 0.427], ["Co", "1b", 0.2983, 0.5, 0.426], ["Rh", "1a", 0.5499, 0, 0.6794], ["Rh", "1b", 0.0514, 0.5, 0.6811], ["Rh", "1b", 0.5525, 0.5, 0.1827], ["Rh", "1b", 0.8031, 0.5, 0.9342], ["Ge", "1a", 0.1155, 0, 0.3687], ["Ge", "1a", 0.354, 0, 0.1177], ["Ge", "1a", 0.6034, 0, 0.8715], ["Ge", "1a", 0.8607, 0, 0.6077], ["Ge", "1b", 0.1233, 0.5, 0.873], ["Ge", "1b", 0.3586, 0.5, 0.6072], ["Ge", "1b", 0.6154, 0.5, 0.3732], ["Ge", "1b", 0.8764, 0.5, 0.1247]]}}, "values": {"formation_energy_eV_per_atom": -0.413, "energy_above_hull_meV_per_atom": 38, "cohesive_energy_eV_per_atom": 4.96, "band_gap_eV": 0.61, "gap_is_direct": true, "least_direct_gap_eV": 0.61, "density_g_per_cm3": 7.66, "volume_Å3_per_atom": 14.77, "magnetic_order": "none", "dimensions_of_bonding": 3, "is_polar": true, "nearest_neighbours_Å": {"V–Co": 2.33, "Co–Ge": 2.35, "V–Rh": 2.44}, "neighbours": {"V1, V4 and V6": "2 Co at 2.33 to 2.40 Å, 2 Rh at 2.47 to 2.49 Å and 6 Ge at 2.67 to 3.00 Å", "V2": "1 Co at 2.39 Å, 3 Rh (2 at 2.46 and 1 at 2.47 Å) and 6 Ge at 2.74 to 2.95 Å", "V3 and V8": "3 Co at 2.41 to 2.44 Å, 1 Rh at 2.52 to 2.54 Å and 6 Ge at 2.72 to 2.80 Å", "V5": "3 Co (1 at 2.34 and 2 at 2.40 Å), 1 Rh at 2.49 Å and 6 Ge at 2.70 to 2.88 Å", "V7": "4 Rh (3 at 2.44 and 1 at 2.47 Å) and 6 Ge (2 at 2.85, 3 at 2.90 and 1 at 2.92 Å)", "Co1, Co2, Co3 and Co4": "4 V at 2.33 to 2.44 Å and 4 Ge at 2.35 to 2.41 Å", "Rh1, Rh2, Rh3 and Rh4": "4 V at 2.44 to 2.54 Å and 4 Ge at 2.47 to 2.50 Å", "Ge1": "4 Co (1 at 2.39, 2 at 2.40 and 1 at 2.41 Å) and 6 V (1 at 2.74, 3 at 2.75 and 2 at 2.76 Å)", "Ge2, Ge5 and Ge8": "2 Co at 2.38 to 2.40 Å, 2 Rh at 2.47 to 2.50 Å and 6 V at 2.67 to 3.00 Å", "Ge3, Ge4 and Ge6": "1 Co at 2.35 to 2.38 Å, 3 Rh at 2.47 to 2.50 Å and 6 V at 2.74 to 2.97 Å", "Ge7": "3 Co at 2.40 Å, 1 Rh at 2.47 Å and 6 V at 2.72 to 2.88 Å"}, "shortest_distances_of_other_pairs_Å": {"Ge–Ge": 3.82, "V–V": 3.83, "Co–Co": 3.88, "Co–Rh": 3.9, "Rh–Rh": 3.94}, "lowest_mixture_of_other_formulas": [{"formula": "VCoGe", "space_group": "F-43m", "share_of_atoms": 0.5, "formation_energy_eV_per_atom": -0.375, "structure_is_from": "Alexandria"}, {"formula": "VRhGe", "space_group": "Pnma", "share_of_atoms": 0.5, "formation_energy_eV_per_atom": -0.526, "structure_is_by_analogy": true}], "energy_above_that_mixture_meV_per_atom": 38}, "notes_on_the_results": {"notes": ["With a gap as narrow as this crystal's, r²SCAN can put the wrong valley lowest, as it does in Ge.", "The formation energy is relative to bcc V, ferromagnetic fcc Co (lower in r²SCAN than its usual form), fcc Rh and diamond Ge.", "No moments survive from a start with parallel spins.", "The band gap is direct, at Γ."]}, "run_times": {"relaxation_and_ground_state": ["The learned potential PET-OMat, first guess at the structure, which DFT may not use (24 atoms): 11 s on 4 vCPUs (AMD EPYC).", "r²SCAN single point, 3 runs (24 atoms): from 27 s (120 k-points) to 33 s (144 k-points) on 16 vCPUs (AMD EPYC), summing to 88 s.", "r²SCAN relaxation (24 atoms, 60 k-points, 5 steps): 30 s on 16 vCPUs (AMD EPYC).", "r²SCAN single point with band energies, 2 runs (24 atoms, 70 k-points): 35 s (bands at 35 k-points) and 62 s (bands at 131 k-points) on 16 vCPUs (AMD EPYC).", "Together these used 58 vCPU-minutes."]}}